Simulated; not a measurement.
{"formula": "Zn3V4(PO4)6", "space_group": "P-1", "property": "altermagnetism and spin splitting", "method": {"name": "r²SCAN+U (U = 1 eV on V)", "program": "dft", "known_error": "Its classing of a given order agreed with a second analysis for all 137 antiferromagnets in our tests, so it is as sure as the calculated order and structure."}, "notes": ["In the calculated order, spins are opposed in all of the V2–V2 pairs at 3.04 Å and in none of the V1–V1 pairs at 3.20 Å. An element's sites are numbered as they come in the structure. The real crystal's pattern can be another.", "The remaining notes are on the crystal's structure and ground state.", "In our tests on oxides, the gap in r²SCAN with a U missed measured ones by 0.5 eV on average, and was about as often too wide as too narrow.", "r²SCAN+U can choose the wrong magnetic order, or give one to a crystal that really has none."], "values": {"is_altermagnet": false, "largest_spin_moment_within_a_sphere_μB": 1.51}, "structure": {"cell": {"a": 6.366, "b": 7.861, "c": 9.366, "alpha": 105.64, "beta": 108.58, "gamma": 101.09}, "sites": [["Zn", "1a", 0, 0, 0], ["Zn", "2i", 0.2831, 0.8129, 0.293], ["V", "2i", 0.0444, 0.7148, 0.5223], ["V", "2i", 0.3894, 0.4618, 0.1143], ["P", "2i", 0.0867, 0.5917, 0.8337], ["P", "2i", 0.2277, 0.1437, 0.7683], ["P", "2i", 0.3964, 0.2305, 0.3676], ["O", "2i", 0.0164, 0.1795, 0.6571], ["O", "2i", 0.0628, 0.5416, 0.6548], ["O", "2i", 0.1035, 0.7885, 0.9129], ["O", "2i", 0.1238, 0.5407, 0.1626], ["O", "2i", 0.2151, 0.9428, 0.708], ["O", "2i", 0.2286, 0.201, 0.9409], ["O", "2i", 0.2454, 0.2789, 0.4602], ["O", "2i", 0.2754, 0.0343, 0.2374], ["O", "2i", 0.3075, 0.5427, 0.9197], ["O", "2i", 0.3688, 0.762, 0.5059], ["O", "2i", 0.449, 0.3642, 0.2833], ["O", "2i", 0.4558, 0.2645, 0.7705]], "relaxed_in": "r²SCAN+U (U = 1 eV on V)", "starting_structure": "a measured one from the Crystallography Open Database"}, "ground_state": {"method": "r²SCAN+U", "program": "dft", "energy_above_hull_meV_per_atom": 0, "magnetic_order": "antiferromagnetic"}, "notes_on_the_results": {"notes": ["It isn't an altermagnet, since a translation takes one spin's atoms to the other's, which makes the two spins' bands the same at every k-point. None of the orders that were searched is one."]}}